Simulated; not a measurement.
{"formula": "SnGeO4", "space_group": "I4_1md", "property": "point defect", "of": {"defect": "Al on Ge's site"}, "method": {"name": "HSE06 supercell at one k-point, with the atoms held where r²SCAN left them after a search in PBEsol, and corrected for its size", "program": "VASP 6.6.1, with our DFT code for the band gap and the permittivities, and pydefect 0.10.1 for the correction", "known_error": "Only two deep acceptors' levels were checked, which were 0.06 and 0.13 eV deeper than measured; it binds localised holes less deeply than our study in r²SCAN, by up to 2 eV in the widest gaps."}, "notes": ["Charges from +1 to −1 were calculated, in a supercell of 96 atoms whose images lie 11.0 Å apart. There, at one mean-value k-point, away from Γ, VASP relaxed eight defect structures with PBEsol, and then, with r²SCAN, the best at each charge that the defect held. A relaxation stops, often at its first step in the second functional, once it is predicted to gain under 4 meV more in the first or 8 meV in the second, and that gain is counted. One that runs out of steps may have up to 50 meV left. The size correction (after Kumagai and Oba) uses a static permittivity of 10.1 to 17.8 by axis.", "Only the nearest neighbours are listed, so longer bonds may be left out.", "The remaining notes are on the crystal's structure and ground state.", "The gap of an oxide of Zn, Cd, In or tetravalent Sn in r²SCAN is often half the real one."], "caution": "Some of these results are doubtful; see the notes after them.", "structure": {"cell": {"a": 6.506, "c": 6.074}, "sites": [["Sn", "4a", 0, 0, 0], ["Ge", "4a", 0, 0, 0.497], ["O", "8b", 0, 0.1902, 0.2671], ["O", "8b", 0, 0.1944, 0.7327]], "relaxed_in": "r²SCAN", "starting_structure": "a calculated one from the Alexandria database"}, "values": {"host_band_gap_eV": 3.06, "stable_charges": [0, -1], "further_charges_may_be_stable": true, "transition_levels": [{"charges": "0/-1", "above_valence_band_eV": null, "below_conduction_band_eV": null}]}, "ground_state": {"method": "r²SCAN", "program": "our DFT code", "energy_above_hull_meV_per_atom": 50, "magnetic_order": "none"}, "notes_on_the_results": {"notes": ["VASP then ran HSE06 on two of the defect's structures and on the perfect cell, with the atoms held. Those are the states that were stable in r²SCAN or might become so, and the hybrid hasn't tested any other charge. The valence-band top is the perfect cell's highest level, moved by r²SCAN's step from its k-point to the true top, and the gap of 3.1 eV is HSE06's by our DFT code. These values leave out spin–orbit coupling, which hardly changes the ground state's gap.", "As the Fermi level rises through the gap, the defect's charge goes from 0 to −1. (0/−1) isn't settled: at a charge of 0, the study in r²SCAN, with self-interaction taken out, traps its hole, and the hybrid binds it less than that study does, and by under 0.6 eV if at all, on a structure from that study. It isn't known whether the defect can turn positive.", "Counting from the valence-band top, the study from r²SCAN's energies, in the same gap, has (0/−1) at 0.81 eV. That study's energy at a charge of 0 isn't plain r²SCAN's, whose self-interaction tends to spread a carrier. The trapped hole's energy is taken from its orbital, as calculated in the same structure without that carrier.", "At a charge of −1, it has 6 O at 1.86 to 2.00 Å, where Ge had 6 O at 1.87 to 1.99 Å.", "With self-interaction taken out, the study in r²SCAN traps a hole 0.81 eV from the valence-band top, at a charge of 0. Methods can differ by half an eV or more on such a carrier, even on one structure.", "These further numbers aren't settled. A state at a charge of 0 isn't counted, since a carrier is bound less than in r²SCAN with its self-interaction taken out. If it is counted, then by HSE06's own states, at 0 and −1, (0/−1) lies 0.41 eV above the valence-band top.", "No starting structure put a second hole into the first one's distortion, so a state with two may lie lower than any here, which would deepen its level or add one.", "HSE06 often makes so wide a gap too narrow, by a few tenths of an eV or, in the widest, by over 2 eV, so levels may lie further from one edge or both than is given, and one just inside the true gap may be missed."]}, "run_times": {"this_property": ["Our DFT code, r²SCAN single point (12 atoms, 4×4×4 k-mesh): 8 s on 4 vCPUs (AMD EPYC).", "Our DFT code, HSE06 single point (12 atoms, 4×4×4 k-mesh): 16 s on 16 vCPUs (AMD EPYC).", "Our DFT code, r²SCAN single point with band energies (12 atoms, 192 k-points, bands at 4 k-points): 11 s on 4 vCPUs (AMD EPYC).", "Our DFT code, r²SCAN DFPT Γ-point phonons, permittivity and Born charges with their ground state (12 atoms, 5×5×5 k-mesh, further k-points of its own for the field's response): 35 s on 16 vCPUs (AMD EPYC).", "pydefect, finite-size charge corrections, 16 runs: 2 to 3 s each on 4 vCPUs (Intel Xeon), summing to 33 s.", "Its runs, timed or not, include those on the perfect crystal, and the semilocal search for the defect's structures."]}}